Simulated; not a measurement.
{"formula": "C13H10BrN3O2", "space_group": "P-1", "property": "spin–orbit splittings at the band edges", "method": {"name": "r²SCAN with spin–orbit coupling", "program": "dft", "known_error": "In our tests on 11 semiconductors with no atom heavier than tellurium, r²SCAN's split-off energies were typically 5% under the measured ones (in Carrier and Wei, arXiv:cond-mat/0403409), while its gaps are usually too narrow, and its spin splittings have had only one test against measurement (Sakano et al., arXiv:1205.3005)."}, "notes": ["The bands, and so the gap, were made self-consistent with spin–orbit coupling, with no atom moved.", "The crystal has an inversion, which with time reversal keeps every level twofold, so no band's spins are split.", "Coordinates of k are in the reciprocal axes of the conventional cell.", "The remaining notes are on the crystal's structure and ground state.", "In a crystal of molecules, the gap in r²SCAN+rVV10 was typically 35 to 45% narrower than by G₀W₀ in our tests."], "structure": {"cell": {"a": 7.358, "b": 7.834, "c": 11.07, "alpha": 72.72, "beta": 84.94, "gamma": 74.43}, "sites": [["C", "2i", -0.015, 0.1157, 0.3246], ["C", "2i", 0.0391, 0.0261, 0.7201], ["C", "2i", 0.0768, 0.7037, 0.748], ["C", "2i", 0.1225, 0.9933, 0.8341], ["C", "2i", 0.1595, 0.6649, 0.8656], ["C", "2i", 0.1831, 0.8095, 0.9101], ["C", "2i", 0.2177, 0.4816, 0.9465], ["C", "2i", 0.2653, 0.7661, 0.0319], ["C", "2i", 0.3166, 0.5901, 0.1068], ["C", "2i", 0.329, 0.2609, 0.1145], ["C", "2i", 0.4169, 0.3281, 0.6229], ["C", "2i", 0.4028, 0.1617, 0.2417], ["C", "2i", 0.4905, 0.1338, 0.6138], ["H", "2i", 0.0581, 0.5915, 0.7158], ["H", "2i", 0.0542, 0.0847, 0.4137], ["H", "2i", 0.1403, 0.1062, 0.8656], ["H", "2i", 0.2866, 0.8777, 0.0637], ["H", "2i", 0.3146, 0.3321, 0.7002], ["H", "2i", 0.3488, 0.4159, 0.5342], ["H", "2i", 0.3802, 0.0798, 0.5907], ["H", "2i", 0.3774, 0.5471, 0.1996], ["H", "2i", 0.3964, 0.8784, 0.4564], ["H", "2i", 0.469, 0.6169, 0.3612], ["O", "2i", 0.4291, 0.2384, 0.3171], ["O", "2i", 0.4345, 0.9802, 0.2627], ["N", "2i", 0.2114, 0.3225, 0.9288], ["N", "2i", 0.2813, 0.1867, 0.0334], ["N", "2i", 0.2908, 0.4496, 0.0636], ["Br", "2i", 0.0505, 0.7255, 0.3817]], "relaxed_in": "r²SCAN+rVV10", "starting_structure": "a measured one from the Crystallography Open Database"}, "values": {"r²SCAN_gap_without_the_coupling_eV": 3.18, "r²SCAN_gap_with_the_coupling_eV": 3.18, "valence_top_at": "Γ", "conduction_bottom_at": "near k = (0.02, 0.4, 0.21)", "valence_spin_splitting_meV": 0, "valence_spin_splitting_coefficient_α_eV_Å": 0, "conduction_spin_splitting_meV": 0, "conduction_spin_splitting_coefficient_α_eV_Å": 0}, "ground_state": {"method": "r²SCAN+rVV10", "program": "dft", "energy_above_hull_meV_per_atom": 290, "magnetic_order": "none"}, "notes_on_the_results": {"notes": ["Without the coupling, neither edge is a threefold level that lies clear of the other bands, so no split-off energy is given.", "The remaining notes are on the crystal's structure and ground state.", "Its volume ends 7% smaller than in the measured structure from which it began. The calculation leaves out thermal and zero-point expansion."]}, "run_times": {"this_property": ["r²SCAN single point, 2 runs (58 atoms): 17 s (18 k-points) and 33 s (75 k-points) on 16 vCPUs (Intel Xeon).", "r²SCAN single point with band energies, 2 runs (58 atoms, 18 k-points): 19 s (bands at 45 k-points) and 80 s (bands at 107 k-points) on 16 vCPUs (Intel Xeon).", "r²SCAN+SOC single point with band energies (58 atoms, 18 k-points, with a search for the band edges over many further k-points): 34 s on 16 vCPUs (Intel Xeon).", "Together these used 49 vCPU-minutes."]}}